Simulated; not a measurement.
{"formula": "Mn3Sn", "space_group": "P6_3/mmc", "property": "sound speeds, the Debye temperature, and rough estimates of the thermal conductivity", "method": {"name": "Christoffel's equation for sound, starting from the crystal as relaxed in PBE", "program": "dft", "run_in": "PBE", "by_quantity": ["Debye temperature, longitudinal speed of sound, transverse speed of sound: PBE, from the elastic constants"], "in_general": "The elastic constants, from strained cells in the ground state's own method, give the speeds and the Debye temperature. Cahill's model gives the conductivity of a glass, and Slack's formula a rough one for the crystal, with no scattering calculated and the anharmonicity guessed from Poisson's ratio. In our test on 51 measured crystals, with r²SCAN's elastic constants, Slack's was typically off by a factor of 2.6, either way. The ground state's own program gives the stresses. Our own scripts fit the elastic constants to them, and apply the published formulas.", "caveats": ["Real crystals have a little extra Mn on the Sn sites. This is the ideal Mn₃Sn."]}, "structure": {"cell": {"a": 5.494, "c": 4.391}, "sites": [["Mn", "6h", 0.8453, 0.6906, 0.25], ["Sn", "2c", "1/3", "2/3", 0.25]], "relaxed_in": "PBE", "starting_structure": "a measured one from the Crystallography Open Database"}, "values": {"longitudinal_sound_speed_of_a_polycrystal_in_km/s": 4.71, "shear_sound_speed_of_a_polycrystal_in_km/s": 2.57, "Debye_mean_of_the_sound_speeds_in_km/s": 2.83, "highest_sound_speed_in_any_direction_in_km/s": 5.14, "lowest_sound_speed_in_any_direction_in_km/s": 2.05, "acoustic_impedance_of_a_polycrystal_in_MRayl": 38.6, "Debye_temperature_from_the_elastic_constants_in_K": 347, "least_lattice_thermal_conductivity_at_300_K_by_Cahill's_model_in_W/(m_K)": 0.85, "lattice_thermal_conductivity_at_300_K_by_Slack's_formula_in_W/(m_K)": null}, "notes_on_the_results": {"notes": ["Sound, from the elastic constants by the DFT code's PBE: in a polycrystal 4.71 km/s lengthwise and 2.57 in shear, from a bulk modulus of 110 GPa, a shear modulus of 54.2 GPa and a density of 8.20 g/cm³. Its acoustic impedance is 38.6 MRayl.", "The three waves' speeds in km/s are 5.06, 2.85 and 2.05 along a; 5.14, 2.05 and 2.05 along c. Over all directions they range from 2.05 to 5.14.", "Debye temperature: 347 K, from a mean speed of 2.83 km/s, which is over the single crystal's directions and weights the slowest waves most.", "Cahill's model gives 0.85 W/(m K) at 300 K for the conductivity that its lattice would have as a glass, which is roughly the least that it could have.", "In PBE it is a metal, whose electrons carry and scatter heat, so Slack's estimate is left out."]}, "run_times": {"this_calculation": ["PBE relaxation in a fixed cell for the elastic constants, 7 runs (16 atoms, 858 k-points, spin-polarised): from 4.0 min (2 steps) to 17 min (6 steps) on 16 vCPUs, summing to 77 min."]}}